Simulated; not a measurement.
{"formula": "SrCoCl4", "space_group": "I4_1/a", "property": "Bader charges", "method": {"name": "r²SCAN+U+rVV10 (U = 2.3 eV on Co), with Bader's analysis of the density", "program": "our DFT code", "known_error": "In our tests on over 100 crystals, our DFT code's and VASP's mean charges of an element differed by 0.01 e in the median, and by about 0.3 e at most, in perchlorates, where our DFT code's match a calculation with all the electrons."}, "notes": ["A Bader charge is not an oxidation state: in a salt it's usually smaller, and in an alloy it also counts how the atoms share the space.", "Our own script averages the atoms' charges, and gives any maximum of the density on a bond between two like atoms of a non-metal or metalloid to those atoms.", "The remaining notes are on the crystal's structure and ground state.", "In our tests on five chlorides and bromides, the gap in r²SCAN with a U was up to 1.5 eV too narrow.", "r²SCAN+U+rVV10 can choose the wrong magnetic order, or give one to a crystal that really has none."], "values": {"mean_charges_e": {"Sr": 1.65, "Co": 1.27, "Cl": -0.73}, "mean_basin_volumes_Å3": {"Sr": 18.2, "Co": 12.2, "Cl": 29.8}}, "structure": {"origin_choice": 2, "cell": {"a": 6.491, "c": 14.219}, "sites": [["Sr", "4a", 0, 0.25, 0.125], ["Co", "4b", 0, 0.25, 0.625], ["Cl", "16f", 0.16, 0.0075, 0.2921]], "relaxed_in": "r²SCAN+U+rVV10 (U = 2.3 eV on Co)", "starting_structure": "a calculated one, made by putting other elements into a structure from the Materials Project or the Crystallography Open Database and relaxing it with the learned potential PET-OMat"}, "ground_state": {"method": "r²SCAN+U+rVV10", "program": "our DFT code", "energy_above_hull_meV_per_atom": 24, "magnetic_order": "antiferromagnetic"}, "run_times": {"this_property": ["Our DFT code, r²SCAN+U+rVV10 single point with Bader charges (12 atoms, 128 k-points, spin-polarised): 41 s on 16 vCPUs (Intel Xeon)."]}}